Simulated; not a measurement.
{"formula": "C8H10Cd2N4O10S", "space_group": "P-1", "property": "relaxed structure and formation energy", "method": {"name": "r²SCAN+rVV10", "program": "dft", "known_error": "On molecular and organic crystals with hydrogen in our tests, none with a Hubbard U, it put 14 formation energies 0.1 eV per atom below their measured enthalpies, and made volumes 5% too small, on average. Its competing phases and elements may have used any of our builds. Put on one zero, their energies agreed within 0.13 meV per atom in nine of ten, but about one magnetic run in fifty ended in another state."}, "notes": ["The hull is built from a list of measured and predicted phases of these elements, in the same method. Most of those were relaxed by a learned potential and then loosely by DFT, which in a few left the potential's cell as it was.", "The formation energy leaves out zero-point energy, which matters with so much hydrogen, and in our tests those of compounds rich in N–H bonds lay 0.06 to 0.19 eV per atom below their measured enthalpies.", "An organic compound can lie far above the hull and still keep, since its bonds change only over high barriers.", "The groups are judged by their atoms' distances, and leave out bonds to metals.", "A label such as Cd1 counts that element's sites, in the structure's order.", "The formation energy is relative to hcp Cd, graphite, O₂ molecules, N₂ molecules, H₂ molecules and orthorhombic S₈.", "Our list of phases has no other structure of this formula, so none was compared.", "The gap in r²SCAN+rVV10 is typically 20 to 30% too narrow, by our tests."], "structure": {"cell": {"a": 6.296, "b": 7.497, "c": 17.023, "alpha": 86.6, "beta": 89.14, "gamma": 66.17}, "sites": [["Cd", "2i", 0.1579, -0.0282, 0.1913], ["Cd", "2i", 0.3118, 0.1079, 0.6773], ["C", "2i", 0.0857, 0.787, 0.4436], ["C", "2i", 0.1164, 0.2157, 0.0161], ["C", "2i", 0.1896, 0.2396, 0.4862], ["C", "2i", 0.1833, 0.6968, 0.5147], ["C", "2i", 0.1928, 0.8353, 0.3726], ["C", "2i", 0.3916, 0.9606, 0.8563], ["C", "2i", 0.435, 0.1388, 0.0813], ["C", "2i", 0.4461, 0.2512, 0.016], ["O", "2i", 0.0426, 0.458, 0.8347], ["O", "2i", 0.0636, 0.8906, 0.3109], ["O", "2i", 0.1026, 0.2536, 0.2552], ["O", "2i", 0.1059, 0.4362, 0.6936], ["O", "2i", 0.1989, 0.9509, 0.8617], ["O", "2i", 0.3041, 0.6621, 0.1468], ["O", "2i", 0.3103, 0.5787, 0.7726], ["O", "2i", 0.398, 0.8181, 0.3768], ["O", "2i", 0.4523, 0.0537, 0.8009], ["O", "2i", 0.5022, 0.7702, 0.6725], ["N", "2i", 0.0069, 0.6813, 0.5578], ["N", "2i", 0.1474, 0.1746, 0.5556], ["N", "2i", 0.2271, 0.1192, 0.0803], ["N", "2i", 0.2436, 0.2983, 0.9758], ["H", "2i", 0.0272, 0.605, 0.6115], ["H", "2i", 0.0505, 0.7728, 1.0039], ["H", "2i", 0.1904, 0.6041, 0.1569], ["H", "2i", 0.195, 0.3729, 0.9217], ["H", "2i", 0.3556, 0.2312, 0.4652], ["H", "2i", 0.3578, 0.6432, 0.5377], ["H", "2i", 0.3508, 0.2562, 0.3], ["H", "2i", 0.4481, 0.575, 0.1744], ["H", "2i", 0.4221, 0.7028, 0.0061], ["H", "2i", 0.4248, 0.7023, 0.7054], ["S", "2i", 0.0921, 0.5533, 0.7627]], "relaxed_in": "r²SCAN+rVV10", "before_relaxation": {"source": "a measured one from the Crystallography Open Database", "space_group": "P-1", "cell": {"a": 6.348, "b": 7.609, "c": 17.406, "alpha": 84, "beta": 89.05, "gamma": 66.25}, "sites": [["Cd", "2i", 0.1438, 0.0022, 0.1932], ["Cd", "2i", 0.3085, 0.1137, 0.6787], ["C", "2i", 0.0873, 0.7914, 0.4401], ["C", "2i", 0.119, 0.2266, 0.0158], ["C", "2i", 0.177, 0.243, 0.4892], ["C", "2i", 0.181, 0.717, 0.5128], ["C", "2i", 0.188, 0.8467, 0.3688], ["C", "2i", 0.3965, 0.9474, 0.8546], ["C", "2i", 0.4335, 0.1456, 0.0809], ["C", "2i", 0.455, 0.244, 0.0118], ["O", "2i", 0.0598, 0.4376, 0.8286], ["O", "2i", 0.0603, 0.8951, 0.3086], ["O", "2i", 0.0826, 0.2688, 0.2589], ["O", "2i", 0.1286, 0.4344, 0.6923], ["O", "2i", 0.2039, 0.9429, 0.8599], ["O", "2i", 0.2818, 0.697, 0.1541], ["O", "2i", 0.3196, 0.5666, 0.7729], ["O", "2i", 0.3836, 0.8411, 0.3737], ["O", "2i", 0.4658, 0.0297, 0.7973], ["O", "2i", 0.4983, 0.777, 0.6711], ["N", "2i", 0.012, 0.694, 0.5547], ["N", "2i", 0.1416, 0.181, 0.5592], ["N", "2i", 0.219, 0.1404, 0.0821], ["N", "2i", 0.2509, 0.2934, 0.9724], ["H", "2i", 0.0248, 0.6462, 0.6023], ["H", "2i", 0.0273, 0.7601, 0.9993], ["H", "2i", 0.1803, 0.6533, 0.1475], ["H", "2i", 0.2143, 0.3568, 0.9273], ["H", "2i", 0.3169, 0.2426, 0.4726], ["H", "2i", 0.3306, 0.6878, 0.5297], ["H", "2i", 0.3596, 0.2548, 0.319], ["H", "2i", 0.4114, 0.6014, 0.1606], ["H", "2i", 0.4198, 0.7294, 0.0043], ["H", "2i", 0.4614, 0.6891, 0.6935], ["S", "2i", 0.1092, 0.5406, 0.7602]]}}, "values": {"formation_energy_eV_per_atom": -0.751, "energy_above_hull_meV_per_atom": 131, "cohesive_energy_eV_per_atom": 4.71, "band_gap_eV": 4.3, "gap_is_direct": false, "least_direct_gap_eV": 4.34, "density_g_per_cm3": 2.62, "volume_Å3_per_atom": 10.48, "magnetic_order": "none", "covalent_groups_of_non_metals_per_formula_unit": {"C4H3N2O2": 2, "SO4": 1, "H2O": 2}, "dimensions_of_bonding": 2, "is_polar": false, "nearest_neighbours_Å": {"O–H": 0.98, "N–H": 1.03, "C–H": 1.08, "C–O": 1.25, "C–N": 1.31, "C–C": 1.37, "O–S": 1.47, "Cd–O": 2.23}, "neighbours": {"Cd1 and Cd2": "5 O at 2.23 to 2.39 Å and 1 N at 2.26 to 2.27 Å [CdO₅N octahedron, angles 72 to 107°]", "C1 and C7": "2 C at 1.37 to 1.47 Å and 1 N at 1.38 Å", "C2 and C3": "1 H at 1.08 Å and 2 N at 1.31 to 1.35 Å (N–C–N 110 to 111°)", "C4 and C8": "1 H at 1.08 Å, 1 N at 1.36 Å and 1 C at 1.37 Å (N–C–C 106°)", "C5 and C6": "2 O at 1.25 to 1.28 Å (126° apart) and 1 C at 1.47 Å", "O1 and O7": "1 S at 1.47 Å", "O2 and O9": "1 C at 1.28 Å and 2 Cd at 2.23 to 2.39 Å", "O3 and O4": "1 S at 1.49 Å and 1 Cd at 2.30 to 2.33 Å (S–O–Cd 124 to 130°)", "O5 and O8": "1 C at 1.25 Å and 1 Cd at 2.27 to 2.28 Å (C–O–Cd 148°)", "O6 and O10": "2 H at 0.98 Å (105 to 107° apart) and 1 Cd at 2.30 to 2.33 Å", "N1 and N4": "1 H at 1.03 Å and 2 C at 1.35 to 1.36 Å (C–N–C 108°)", "N2 and N3": "2 C at 1.31 to 1.38 Å (107° apart) and 1 Cd at 2.26 to 2.27 Å", "H1": "1 N at 1.03 Å, facing 1 O at 1.76 Å (N–H···O 168°)", "H2, H5, H6 and H9": "1 C at 1.08 Å", "H3 and H8": "1 O at 0.98 Å, facing 1 O at 1.71 to 1.72 Å (O–H···O 169 to 177°)", "H4": "1 N at 1.03 Å, facing 1 O at 1.72 Å (N–H···O 159°)", "H7 and H10": "1 O at 0.98 Å, facing 1 O at 1.75 to 1.76 Å (O–H···O 169 to 173°)", "S": "4 O (2 at 1.47 and 2 at 1.49 Å)"}, "shortest_distances_of_other_pairs_Å": {"Cd–Cd": 3.87}, "lowest_mixture_of_other_formulas": [{"formula": "NH4HCO3", "space_group": "Pccn", "share_of_atoms": 0.429, "formation_energy_eV_per_atom": -0.965, "structure_is_from": "the Materials Project"}, {"formula": "C3H3O3N3", "space_group": "C2/c", "share_of_atoms": 0.286, "formation_energy_eV_per_atom": -0.711, "structure_is_from": "the Materials Project"}, {"formula": "CdCO3", "space_group": "R-3c", "share_of_atoms": 0.143, "formation_energy_eV_per_atom": -1.547, "structure_is_from": "the Materials Project"}, {"formula": "C", "share_of_atoms": 0.086}, {"formula": "CdS", "space_group": "P6_3mc", "share_of_atoms": 0.057, "formation_energy_eV_per_atom": -0.786, "structure_is_from": "the Materials Project"}], "energy_above_that_mixture_meV_per_atom": 131}, "measured": ["Measured at 298 K: a = 6.348 Å, b = 7.609 Å, c = 17.406 Å, α = 84.00°, β = 89.05° and γ = 66.25° (Cai et al., CrystEngComm, 2012; COD 7207404). The relaxed volume is 4.1% smaller. In the measured cell, the relaxed fractional coordinates put every atom but H within 0.29 Å of its measured place, and every H within 0.38 Å. A measured place of H is often rough, above all where it was found with X-rays, which hardly see H and put it too near the atom that it is bonded to."], "notes_on_the_results": {"notes": ["DFT reaches this structure both by itself and after a learned potential has taken the relaxation's first steps. No distortion of lower symmetry was looked for, except any that an order of spins or orbitals brings, so the crystal may be unstable against one.", "Through its 5 O and 1 N, each Cd shares corners with 2 Cd (Cd–O–Cd 113 to 116°) and 1 S. Through its 4 O, S shares corners with 2 Cd. That count leaves out C.", "The strongest bonds, judged by their lengths, form layers, and the shortest contact between those is O–H at 1.72 Å. Between atoms other than H it is O–N at 2.71 Å.", "No moments survive from a start with parallel spins.", "The band gap is indirect, from the zone-boundary point k = (0.5, 0.5, 0.5) to Γ. The least direct gap lies at Γ. Here k is in the reciprocal axes of the conventional cell."]}, "run_times": {"relaxation_and_ground_state": ["The learned potential PET-MAD, first guess at the structure, which DFT may not use (70 atoms): 41 s on 4 vCPUs (AMD EPYC).", "r²SCAN+rVV10 single point, 2 runs (70 atoms, spin-polarised): 21 s (16 k-points) and 24 s (18 k-points) on 16 vCPUs (AMD EPYC).", "r²SCAN+rVV10 relaxation, 5 runs (70 atoms): from 16 s (16 k-points, 2 steps) to 51 s (16 k-points, 12 steps) on 16 vCPUs (AMD EPYC), summing to 2.5 min.", "r²SCAN+rVV10 single point with band energies, 2 runs (70 atoms, 16 k-points): 32 s (bands at 38 k-points) and 45 s (bands at 69 k-points) on 16 vCPUs (AMD EPYC).", "Together these used 76 vCPU-minutes."]}}